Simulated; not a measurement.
{"formula": "Rb2SiSe3", "space_group": "C2/m", "property": "band gap", "method": {"name": "HSE06, without phonons or spin–orbit coupling, but for the values that name the coupling", "program": "dft", "known_error": "In our tests on 150 semiconductors to which it gave 1 to 4 eV, HSE06 missed the measured gap by 0.3 eV on average, and was up to about 1 eV too narrow in ionic ones."}, "notes": ["Coordinates of k are in the reciprocal axes of the conventional cell."], "values": {"band_gap_eV": 2.93, "gap_type": "indirect", "valence_top_at": "Γ", "conduction_bottom_at": "zone-boundary point k = (1, 0, −0.5)", "least_direct_gap_eV": 3.04, "least_direct_gap_at": "zone-boundary point k = (1, 0, −0.5)", "band_gap_with_spin_orbit_eV": 2.92}, "structure": {"cell": {"a": 13.625, "b": 7.073, "c": 9.849, "beta": 124.31}, "sites": [["Rb", "4i", 0.0847, 0, 0.3658], ["Rb", "4i", 0.3043, 0, 0.1824], ["Si", "4i", 0.3832, 0, 0.818], ["Se", "4g", 0, 0.2552, 0], ["Se", "4i", 0.2047, 0, 0.7749], ["Se", "4i", 0.3901, 0, 0.5983]], "relaxed_in": "r²SCAN+rVV10", "starting_structure": "a calculated one, made by putting other elements into a structure from the Materials Project or the Crystallography Open Database and relaxing it with the learned potential PET-OMat"}, "ground_state": {"method": "r²SCAN+rVV10", "program": "dft", "energy_above_hull_meV_per_atom": 0, "band_gap_eV": 2.35, "magnetic_order": "none"}, "notes_on_the_results": {"notes": ["The gap with spin–orbit coupling is HSE06's, less the 0.01 eV that the coupling takes from the gap in r²SCAN on this structure."]}, "run_times": {"this_property": ["HSE06 single point with band energies (12 atoms, 30 k-points, bands at 5 k-points): 37 s on 16 vCPUs (Intel Xeon).", "r²SCAN single point, 2 runs (12 atoms): 15 s (30 k-points) and 34 s (108 k-points) on 4 vCPUs (Intel Xeon).", "r²SCAN single point with band energies (12 atoms, 30 k-points, bands at 73 k-points): 8 s on 16 vCPUs (AMD EPYC).", "r²SCAN single point with band energies (12 atoms, 30 k-points, bands at 33 k-points): 41 s on 4 vCPUs (Intel Xeon).", "r²SCAN+SOC single point with band energies (12 atoms, 30 k-points, with a search for the band edges over many further k-points): 17 s on 16 vCPUs (AMD EPYC).", "Together these used 23 vCPU-minutes.", "Of these, the runs added for a study of the band edges with spin–orbit coupling (methods run: r²SCAN, r²SCAN+SOC) used 13 vCPU-minutes.", "A calculation may also rest on runs that weren't added for it."]}}